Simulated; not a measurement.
{"formula": "SrHI", "space_group": "P4/nmm", "property": "large polarons", "method": {"name": "r²SCAN+rVV10, by Fröhlich's model and Feynman's solution of it, from the band masses, the Born charges and the vibrations at Γ, with the response to a field in r²SCAN", "program": "dft", "known_error": "In our tests on six simple semiconductors and halides, the electrons' coupling lay within 20% of the value that follows from measurements in five (listed by Devreese, arXiv:cond-mat/0004497) and was half of it in CuCl (whose measured phonon we took from memory), and holes, edges of d or f bands and compounds of Pb, Bi or Po weren't tested."}, "notes": ["Spin–orbit coupling is left out. Where an edge is made of the levels of I, other than s levels, it can change that carrier's mass severalfold, and the other values change with the mass.", "Masses are in electron masses, at the polar phonons' energy from each band edge, and α is the Fröhlich coupling. The model leaves out short-range forces, which can trap a carrier whatever its α.", "The remaining notes are on the crystal's structure and ground state.", "The gap in r²SCAN+rVV10 is typically 20 to 30% too narrow, by our tests.", "With spin–orbit coupling a gap in r²SCAN+rVV10 is usually too narrow, so it needn't be nearer the real one than the gap without."], "values": {"electron_frohlich_coupling": null, "electron_polaron_binding_meV": null, "electron_polaron_mass_m_e": null, "hole_frohlich_coupling": 2.33, "hole_polaron_binding_meV": 88, "hole_polaron_mass_m_e": 1.2, "mean_longitudinal_polar_phonon_meV": 36}, "structure": {"origin_choice": 2, "cell": {"a": 4.303, "c": 8.381}, "sites": [["Sr", "2c", 0.25, 0.25, 0.1551], ["H", "2a", 0.75, 0.25, 0], ["I", "2c", 0.25, 0.25, 0.6678]], "relaxed_in": "r²SCAN+rVV10", "starting_structure": "a calculated one from the Materials Project"}, "ground_state": {"method": "r²SCAN+rVV10", "program": "dft", "energy_above_hull_meV_per_atom": 0, "magnetic_order": "none"}, "notes_on_the_results": {"notes": ["ε∞ is 4.04 and ε₀ is 8.11, and 1/ε∞ − 1/ε₀, as a mean over directions, is 0.124. The longitudinal polar modes that screen most lie between 14 and 120 meV. One mean stands for them only roughly.", "Electrons, at M: the conductivity mass is 0.43, and α uses ⟨√m⟩² = 0.43, over 2 bands. Summed over the polar modes, α is 1.80, and with a mean phonon of 36 meV the length √(ħ/2mω) is 15.6 Å. The polaron is bound by 65.9 meV, and its mass is 0.61. The bands' mixing, which is left out, would make the polaron heavier. None of these numbers for the electrons counts as a value, since in r²SCAN+rVV10 another valley at Z, or a flat stretch of the band, lies within 0.05 eV of their edge, and the model leaves that out.", "Holes, at Z: the conductivity mass is 0.64, and α uses ⟨√m⟩² = 0.75. Summed over the polar modes, α is 2.33, and with a mean phonon of 36 meV the length √(ħ/2mω) is 11.8 Å. The polaron is bound by 87.7 meV, and its mass is 1.2. With the band's anisotropy, the coupling is taken to add to the polaron's mass as α = 2.95 would in a round band. By direction and band, the masses run from about 0.30 to 1.4 or more, so one mass stands for them only roughly."]}, "run_times": {"this_property": ["r²SCAN+rVV10 finite-difference Γ-point phonons with their ground state (6 atoms, 64 k-points): 35 s on 16 vCPUs (Intel Xeon).", "r²SCAN DFPT permittivity and Born charges with their ground state (6 atoms, 64 k-points, further k-points of its own for the field's response): 19 s on 4 vCPUs (AMD EPYC).", "r²SCAN+rVV10 single point with band energies, 5 runs (6 atoms, 64 k-points): from 6 s (bands at 6 k-points) to 10 s (bands at 49 k-points) on 4 vCPUs (Intel Xeon), summing to 38 s.", "Together these used 13 vCPU-minutes."]}}